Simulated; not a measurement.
{"step": "N2H4* → NH2NH* + H*", "covered_by": "NH*, 8 in the cell, or 7.9 a nm²", "face": "Rh(111)", "about": "Part of a network of reactions for the thermal atomic layer deposition of Rh on itself. The slab was cut from the crystal at rev-vdW-DF2's lattice (a = 3.811 Å), and is 6.6 Å thick, with its lowest 50% of atoms held. In rev-vdW-DF2's tests of this slab with Cl, CO and an adatom, a finer k-mesh than the energies' moved an energy of adsorption by up to 0.01 eV (0.6%), a wider cell (where the site was the same) by 0.04 eV (2.1%), and more held layers by 0.06 eV (3.0%), where the percentages are of those energies' mean size. The clean slab has no moment in rev-vdW-DF2, but r²SCAN+rVV10 has a magnetic state that is 3 meV an atom lower, which isn't used.", "method": "Plane-wave PAW DFT in our DFT code. rev-vdW-DF2 made the structures and vibrations, from starts that learned potentials proposed, and r²SCAN+rVV10, optB88-vdW and RPBE are single points on those structures. optB88-vdW is close kin to rev-vdW-DF2, so their agreement shows little. RPBE has no dispersion, so it binds large fragments too weakly, to the slab and to each other. A star marks what is adsorbed. Energies are electronic, with no zero-point energy unless they say so. PET-MAD ran with D3 dispersion. The slab is Rh64, with its lowest 32 atoms held, in a cell of 1.01 nm² by 22.5 Å, with a dipole correction. Its k-mesh is 2×2 shifted for structures and 3×3 shifted for energies, which are extrapolated from a Gaussian smearing of 0.2 eV. Each energy had a search for lower electronic states. rev-vdW-DF2's also tested for a magnet, and the other methods have spin only where it found one. In a bond or a structure the slab's atoms are marked (s) and the layer's (l), and z is from the slab's highest atom under the layer alone. Atoms count as bonded within 1.22 times the sum of their covalent radii plus 0.1 Å, and hollows of different stacking aren't told apart. Wavenumbers are with the slab held still, so by the reduced mass the stretch of a bond to one of its atoms is too low, by up to about half where that atom is much the lighter. The layer is held still too, so the stretch of a heavy atom's bond to one of its light atoms can be several times too low. The layer's copies are spectators, and whatever the equation names is added to them. Every structure has that same count, which stay whole on the slab but are arranged anew, and its energy is taken against the layer alone, as its own search arranged it, which needn't be the lowest way. What is added can squeeze the spectators into the rest of a small cell, which can cost more than on a wide face at this coverage. Only a metal atom that is added, bare or in a complex, may bond to spectators, and not if one of its ligands is their like. Any other bond to one counts as another species, and so as another step. Whether such a layer would form, or last at a process's temperature, isn't tested here. Each reactant and product is at its lowest found, in a cell of its own with the whole layer.", "the_layer_alone_in_rev-vdW-DF2": {"copies_by_their_bonds": {"N to 3 Rh": 8}}, "search": "The learned potential PET-MAD began 18 scans and 40 guesses with the bonds half made, tried tops in 80 further arrangements of the spectators, and refined the lowest. DFT tried 3 of its lowest paths, and a lower one may exist. Moves between sites, of the spectators too, are taken to be faster than the step.", "known_errors": ["Against 15 barriers of small molecules on Ru, Rh, Ir and NiAl, derived from measurements (three are those of functionals that match molecular beams, one of them RPBE), the mean absolute error was 0.41 eV (46% of the mean size) in rev-vdW-DF2, 0.50 (55%) in r²SCAN+rVV10, 0.35 (39%) in optB88-vdW and 0.16 (18%) in RPBE. On average rev-vdW-DF2 put the 7 from the gas 0.56 eV (77%) too low, the 5 splittings on the surface 0.29 eV (31%) too low and the 3 recombinations 0.28 eV (22%) too high. In rev-vdW-DF2, 29 differences between them of over 0.2 eV (0.87 on average) were 58% off, and 86% had the right sign. So rev-vdW-DF2 missed our pass mark (0.2 eV and 25%, with differences under 50% off and 85% right in sign). RPBE met it. Trends between faces are barely tested. No measured case had a halogen, a precursor or a large ligand, or was on Mo or a silicide.", "That check is of clean faces. Among spectators only two values were checked, water's binding among O on Ru and CO's barrier to burning among O on Rh (with 0.44 of a layer, against the measured 0.5), and the mean absolute error was 0.18 eV (20% of the mean size) in rev-vdW-DF2, 0.33 (37%) in r²SCAN+rVV10, 0.18 (21%) in optB88-vdW and 0.27 (30%) in RPBE. These are too few for a pass.", "A lower arrangement may exist. A fragment that is no step's reactant has seldom had such a start.", "Of 161 random states and tops on covered faces, a search twice as long from another seed found one lower by over 0.1 eV for 29 (18%), by 1.12 eV at most, and only a higher one for 25. It found one for 1 of the 2 that had none.", "In 14 random cases with no spin in the narrower cells, VASP's r²SCAN+rVV10 gave the saddles' heights over their two ends within 0.008 eV of this program's on average (1.0% of their mean size), and 0.04 eV at worst."], "outcome": "The top is a saddle that was converged on DFT's forces, with a negative curvature along its mode. DFT relaxations from its two sides gave the structures before and after it. Those could stop at 0.05 eV/Å, so either may be a shelf and no true minimum.", "top_above_the_reactants_eV": {"covered": {"rev-vdW-DF2": 1.23, "r²SCAN+rVV10": 1.27, "optB88-vdW": 1.29, "RPBE": 1.37, "range": "0.14 eV, 11% of their mean size (0.06 eV without RPBE)"}, "clean": {"rev-vdW-DF2": 0.83, "r²SCAN+rVV10": 0.88, "optB88-vdW": 0.86, "RPBE": 0.88}}, "top_above_the_free_molecule_eV": {"covered": {"rev-vdW-DF2": 0.69, "r²SCAN+rVV10": 0.51, "optB88-vdW": 0.75, "RPBE": 1.84, "range": "1.33 eV, 140% of their mean size (0.24 eV without RPBE)", "signs": "agree"}, "clean": {"rev-vdW-DF2": -0.73, "r²SCAN+rVV10": -0.88, "optB88-vdW": -0.66, "RPBE": 0.28}}, "top_above_the_products_eV": {"covered": {"rev-vdW-DF2": 0.5, "r²SCAN+rVV10": 0.64, "optB88-vdW": 0.46, "RPBE": 0.24, "range": "0.40 eV, 87% of their mean size (0.18 eV without RPBE)"}, "clean": {"rev-vdW-DF2": 1.24, "r²SCAN+rVV10": 1.38, "optB88-vdW": 1.21, "RPBE": 1.16}}, "reaction_energy_eV": {"covered": {"rev-vdW-DF2": 0.73, "r²SCAN+rVV10": 0.62, "optB88-vdW": 0.84, "RPBE": 1.12, "range": "0.50 eV, 60% of their mean size (0.22 eV without RPBE)", "signs": "agree"}, "clean": {"rev-vdW-DF2": -0.4, "r²SCAN+rVV10": -0.5, "optB88-vdW": -0.35, "RPBE": -0.28}}, "rise_of_the_top_from_the_clean_face_eV": {"rev-vdW-DF2": 1.42, "r²SCAN+rVV10": 1.4, "optB88-vdW": 1.41, "RPBE": 1.56, "range": "0.16 eV, 11% of their mean size (0.02 eV without RPBE)", "signs": "agree"}, "rates": {"about": "By transition-state theory, at kT/h over the highest in free energy of the top and the two sides, with no tunnelling, diffusion or count of equivalent paths. Where two fragments meet, a constant is per site, and is to be multiplied by both coverages. The adsorbate's atoms vibrate harmonically on a rigid slab, with imaginary modes and those under 50 cm⁻¹ raised to that, which understates the entropy of what is loosely bound. They leave out the layer's own vibrations and the entropy of its arrangements.", "°C": [200, 300, 400], "forward": {"rev-vdW-DF2_zero_point_change_to_the_top_eV": -0.24, "rev-vdW-DF2_prefactor_over_the_top_at_300_°C_per_s": "8.3e+12", "log10_rate_constant_per_s": {"rev-vdW-DF2": [2.3, 4.2, 5.6], "r²SCAN+rVV10": [1.9, 3.9, 5.3], "optB88-vdW": [1.6, 3.7, 5.1], "RPBE": [0.8, 3.0, 4.5], "range": [1.5, 1.2, 1.1], "range_without_RPBE": [0.7, 0.5, 0.5]}}, "backward": {"rev-vdW-DF2_zero_point_change_to_the_top_eV": -0.09, "rev-vdW-DF2_prefactor_over_the_top_at_300_°C_per_s": "4.7e+13", "log10_rate_constant_per_s": {"rev-vdW-DF2": [9.2, 10.1, 10.7], "r²SCAN+rVV10": [7.7, 8.8, 9.6], "optB88-vdW": [9.7, 10.4, 11.0], "RPBE": [11.9, 12.3, 12.6], "range": [4.2, 3.5, 3.0], "range_without_RPBE": [2.0, 1.6, 1.4]}}, "from_the_gas": {"about": "Of an ideal gas that is trapped at every collision, and then either leaves or takes this step, on 15 sites a nm². It assumes a free way to where the path begins, which may be a ready hole in the layer, so the real chance may be orders of magnitude lower.", "collisions_per_site_and_s_at_10_Pa": [14000.0, 13000.0, 12000.0], "log10_chance_per_collision_if_the_way_in_is_free": {"rev-vdW-DF2": [-9.5, -8.4, -7.5], "r²SCAN+rVV10": [-7.6, -6.8, -6.2], "optB88-vdW": [-10.1, -8.9, -8.0], "RPBE": [-21.7, -18.4, -16.1], "range": [14.1, 11.6, 9.9], "range_without_RPBE": [2.5, 2.1, 1.8]}}}, "in_rev-vdW-DF2": {"apart": {"N2H4*": "N to 1 Rh", "H*": "H to 3 Rh", "NH2NH*": "N to 1 Rh (×2)"}, "along_the_path": {"before": {"eV_against_the_top_on_the_structures_mesh": -1.06, "parting_N4–H5_Å": 1.03, "bonded": "N to 1 Rh"}, "top": {"eV_against_the_top_on_the_structures_mesh": 0.0, "parting_N4–H5_Å": 1.65, "bonded": "N to 1 Rh; H to 1 Rh"}, "after": {"eV_against_the_top_on_the_structures_mesh": -0.48, "parting_N4–H5_Å": 3.15, "bonded": "N to 1 Rh; H to 3 Rh"}}, "at_the_top": {"bonds_to_the_slab_Å": {"N4–Rh(s)": [2.06], "H5–Rh(s)": [1.68]}, "own_bonds_Å": {"N1–H2": 1.03, "N1–H3": 1.03, "N1–N4": 1.41, "N4–H6": 1.02}, "bader_charge_e": -0.14, "bader_charges_e": {"N1": -0.65, "H2": 0.33, "H3": 0.33, "N4": -0.61, "H5": 0.11, "H6": 0.34}, "work_function_eV": {"the_layer_alone": 2.96, "with_it": 3.31}, "wavenumbers_cm-1": "679i 91 127 231 258 310 390 589 608 870 1093 1180 1203 1335 1609 3192 3311 3351", "to_the_nearest_spectators_Å": ["H5–N(l) 2.59", "H6–N(l) 2.60", "H3–N(l) 2.61"], "structure_Å": "N1 0.00 0.00 2.70; H2 -0.94 -0.38 2.52; H3 0.64 -0.73 2.34; N4 0.11 1.16 1.90; H5 -1.33 1.61 1.24; H6 0.83 1.77 2.29; Rh(s) 0.31 1.04 -0.15; Rh(s) -2.26 1.12 -0.07; N(l) -3.56 0.29 1.13; N(l) 2.99 2.65 1.15; N(l) 2.97 -0.53 1.16"}}, "notes": ["In RPBE the reactant lies above the free molecule at this structure, so barriers and rates from that state mean little there."], "run_times": ["a search for a fragment's layers with the learned potential PET-MAD (104 atoms): 1,187 s on 16 vCPUs (AMD EPYC).", "anneals by molecular dynamics, and relaxations with a learned potential, and not DFT (80 atoms): 91 s on one shared H100.", "relaxations with a learned potential, and not DFT (80 atoms): 1 s on one shared H100.", "rev-vdW-DF2 relaxation of a slab in our DFT code, 5 runs (80 atoms): 41 to 58 s each on 16 vCPUs (AMD EPYC, Intel Xeon).", "rev-vdW-DF2 single point on a slab in our DFT code, with a search for lower electronic states, 3 runs (80 to 86 atoms): 20 to 249 s each on 16 vCPUs (AMD EPYC).", "a search for a fragment's poses with the learned potential PET-MAD (70 atoms): 148 s on 16 vCPUs (AMD EPYC).", "a search for a step's saddles with the learned potential PET-MAD, 2 runs (70 to 86 atoms): 862 to 1,057 s each on 16 vCPUs (AMD EPYC).", "a search for a fragment's poses among spectators with the learned potential PET-MAD (86 atoms): 322 s on 16 vCPUs (Intel Xeon).", "rev-vdW-DF2 search for a saddle and its ends in our DFT code, with the learned potential PET-MAD choosing the steps (86 atoms): 2,525 s on 16 vCPUs (Intel Xeon).", "r²SCAN+rVV10 single point on a slab in our DFT code, with a search for lower electronic states, 2 runs (80 to 86 atoms): 98 to 188 s each on 16 vCPUs (AMD EPYC).", "optB88-vdW single point on a slab in our DFT code, with a search for lower electronic states, 2 runs (80 to 86 atoms): 51 to 66 s each on 16 vCPUs (AMD EPYC, Intel Xeon).", "RPBE single point on a slab in our DFT code, with a search for lower electronic states, 2 runs (80 to 86 atoms): 30 to 54 s each on 16 vCPUs (AMD EPYC, Intel Xeon).", "rev-vdW-DF2 force constants of an adsorbate by finite differences in our DFT code (86 atoms): 451 s on 16 vCPUs (AMD EPYC)."]}